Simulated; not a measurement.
{"series": "Wet etching of Si(OH)₃–OSi(CH₃)₃, with 3 further water molecules", "what_changes": "the etchant", "about": "These values are gathered from the members' own records, and the series may have further members that aren't given here. A pair of members is compared in the methods that have both. The methods disagree on it if two put it in opposite orders, each by more than any stated margin, and it's otherwise too close to tell if one is within that margin. Signs are counted likewise. A percentage is null where the mean size is within the margin. Agreement between methods doesn't show that they're right.", "quantities": [{"quantity": "the free-energy barrier at 25 °C, in kJ/mol, as the largest rise from the separate reactants, their complex or an intermediate", "methods_and_checks": ["Each cluster is a free molecule, whose name gives the bond that breaks after a dash, or as atoms 1 and 2 of its SMILES, and one step's rate isn't a film's etch rate. The functionals' values are def2-TZVPD single points by PySCF 2.15.1, in SMD water unless another continuum is named, on B3LYP-D4's structures, which a learned potential proposed, and with B3LYP-D4's vibrations. Any CCSD(T) is Psi4 1.11's DLPNO, with MP2's correction to the basis limit and ωB97M-V's solvation. The separate reactants are the cluster alone, and the etchant with its waters, each at 1 mol/L but for water, which is pure. Every method's barrier is along the path whose top is the lowest found by ωB97M-V, though it may start from a minimum beside that path, and every method's highest free energy is on that same path, which needn't be the lowest by the other methods. These calculations missed their check against measurements. ωB97M-V's barriers are 13 kJ/mol (17%) off on average for molecules in water, and order 49 of 53 clearly different pairs rightly, but its differences are about as far off as the measured ones are large. Against films' etch rates it's 27 kJ/mol (30%) off for Si, Ge and their compounds, and 44 (54%) too low for metals' oxides. It orders only 24 of 35 clear pairs of films rightly, and wrongly makes nitride faster than silica in dilute HF, and Ge slower than Si in H₂O₂.", {"for": ["OH⁻", "H₃O⁺ (hydrolysis)", "water, helped by H₃PO₄"], "about": "Water's own path also runs in such a bath, so a barrier above water's doesn't mean that this etchant slows the step."}, {"for": ["H₃O⁺ (hydrolysis)"], "about": "H₃O⁺ has to stay beside the bond, and one of its own few waters attacks, so its barrier is probably higher than in a bath. "}, {"for": ["HF with H₃O⁺"], "about": "The etchant's parts start together, and the cost of bringing them together from a dilute bath is left out."}], "members": [{"member": "water", "note": "Associative.", "ωB97M-V": 99.0, "PBE0-D3(BJ)": 93.9, "r²SCAN-D4": 85.1, "LC-ωPBE-D3(BJ)": 98.4, "ωB97M-V in C-PCM": 107.3}, {"member": "OH⁻", "note": "Associative.", "ωB97M-V": 49.8, "PBE0-D3(BJ)": 59.0, "r²SCAN-D4": 51.9, "LC-ωPBE-D3(BJ)": 55.2, "ωB97M-V in C-PCM": 48.7}, {"member": "H₃O⁺ (hydrolysis)", "note": "Associative.", "PBE0-D3(BJ)": 90.7, "r²SCAN-D4": 85.4, "LC-ωPBE-D3(BJ)": 90.9, "ωB97M-V in C-PCM": 89.6}, {"member": "HF", "note": "Associative.", "ωB97M-V": 62.7, "PBE0-D3(BJ)": 62.9, "r²SCAN-D4": 53.6, "LC-ωPBE-D3(BJ)": 63.2, "ωB97M-V in C-PCM": 80.7}, {"member": "F⁻", "note": "Associative.", "ωB97M-V": 75.6, "PBE0-D3(BJ)": 76.1, "r²SCAN-D4": 63.7, "LC-ωPBE-D3(BJ)": 86.4, "ωB97M-V in C-PCM": 70.9}, {"member": "HF₂⁻", "note": "Associative.", "ωB97M-V": 93.1, "PBE0-D3(BJ)": 97.3, "r²SCAN-D4": 92.7, "LC-ωPBE-D3(BJ)": 99.2, "ωB97M-V in C-PCM": 95.6}, {"member": "HF with H₃O⁺", "note": "Associative. Its zero leaves out the coming together of HF and H₃O⁺ from a dilute bath, whose free energy is +21 kJ/mol by ωB97M-V at 1 mol/L, from three waters round each.", "ωB97M-V": 65.0, "PBE0-D3(BJ)": 66.5, "r²SCAN-D4": 61.0, "LC-ωPBE-D3(BJ)": 67.8, "ωB97M-V in C-PCM": 75.5}, {"member": "H₃PO₄", "note": "Associative.", "ωB97M-V": 78.4, "PBE0-D3(BJ)": 73.3, "r²SCAN-D4": 69.4, "LC-ωPBE-D3(BJ)": 73.5, "ωB97M-V in C-PCM": 80.9}, {"member": "water, helped by H₃PO₄", "note": "Associative.", "ωB97M-V": 82.2, "PBE0-D3(BJ)": 81.7, "r²SCAN-D4": 76.3, "LC-ωPBE-D3(BJ)": 83.6, "ωB97M-V in C-PCM": 95.5}]}, {"quantity": "the path's highest free energy above the separate reactants at 25 °C, in kJ/mol", "methods_and_checks": ["Each cluster is a free molecule, whose name gives the bond that breaks after a dash, or as atoms 1 and 2 of its SMILES, and one step's rate isn't a film's etch rate. The functionals' values are def2-TZVPD single points by PySCF 2.15.1, in SMD water unless another continuum is named, on B3LYP-D4's structures, which a learned potential proposed, and with B3LYP-D4's vibrations. Any CCSD(T) is Psi4 1.11's DLPNO, with MP2's correction to the basis limit and ωB97M-V's solvation. The separate reactants are the cluster alone, and the etchant with its waters, each at 1 mol/L but for water, which is pure. Every method's barrier is along the path whose top is the lowest found by ωB97M-V, though it may start from a minimum beside that path, and every method's highest free energy is on that same path, which needn't be the lowest by the other methods. These calculations missed their check against measurements. ωB97M-V's barriers are 13 kJ/mol (17%) off on average for molecules in water, and order 49 of 53 clearly different pairs rightly, but its differences are about as far off as the measured ones are large. Against films' etch rates it's 27 kJ/mol (30%) off for Si, Ge and their compounds, and 44 (54%) too low for metals' oxides. It orders only 24 of 35 clear pairs of films rightly, and wrongly makes nitride faster than silica in dilute HF, and Ge slower than Si in H₂O₂.", {"for": ["OH⁻", "H₃O⁺ (hydrolysis)", "water, helped by H₃PO₄"], "about": "Water's own path also runs in such a bath, so a barrier above water's doesn't mean that this etchant slows the step."}, {"for": ["H₃O⁺ (hydrolysis)"], "about": "H₃O⁺ has to stay beside the bond, and one of its own few waters attacks, so its barrier is probably higher than in a bath. "}, {"for": ["HF with H₃O⁺"], "about": "The etchant's parts start together, and the cost of bringing them together from a dilute bath is left out."}], "members": [{"member": "water", "ωB97M-V": 99.0, "PBE0-D3(BJ)": 93.9, "r²SCAN-D4": 85.1, "LC-ωPBE-D3(BJ)": 98.4, "ωB97M-V in C-PCM": 107.3}, {"member": "OH⁻", "ωB97M-V": 40.9, "PBE0-D3(BJ)": 47.8, "r²SCAN-D4": 37.3, "LC-ωPBE-D3(BJ)": 51.3, "ωB97M-V in C-PCM": 40.9}, {"member": "H₃O⁺ (hydrolysis)", "PBE0-D3(BJ)": 90.7, "r²SCAN-D4": 85.4, "LC-ωPBE-D3(BJ)": 90.9, "ωB97M-V in C-PCM": 89.6}, {"member": "HF", "ωB97M-V": 62.7, "PBE0-D3(BJ)": 62.9, "r²SCAN-D4": 53.6, "LC-ωPBE-D3(BJ)": 63.2, "ωB97M-V in C-PCM": 80.7}, {"member": "F⁻", "ωB97M-V": 75.6, "PBE0-D3(BJ)": 76.1, "r²SCAN-D4": 63.7, "LC-ωPBE-D3(BJ)": 86.4, "ωB97M-V in C-PCM": 70.9}, {"member": "HF₂⁻", "ωB97M-V": 93.1, "PBE0-D3(BJ)": 97.3, "r²SCAN-D4": 92.7, "LC-ωPBE-D3(BJ)": 99.2, "ωB97M-V in C-PCM": 95.6}, {"member": "HF with H₃O⁺", "ωB97M-V": 65.0, "PBE0-D3(BJ)": 66.5, "r²SCAN-D4": 61.0, "LC-ωPBE-D3(BJ)": 67.8, "ωB97M-V in C-PCM": 75.5}, {"member": "H₃PO₄", "ωB97M-V": 78.4, "PBE0-D3(BJ)": 73.3, "r²SCAN-D4": 69.4, "LC-ωPBE-D3(BJ)": 73.5, "ωB97M-V in C-PCM": 80.9}, {"member": "water, helped by H₃PO₄", "ωB97M-V": 82.2, "PBE0-D3(BJ)": 81.7, "r²SCAN-D4": 76.3, "LC-ωPBE-D3(BJ)": 83.6, "ωB97M-V in C-PCM": 95.5}]}, {"quantity": "the free energy of the whole reaction with the neutral reagent, between separate molecules with no explicit water at 25 °C, in kJ/mol", "methods_and_checks": ["Each cluster is a free molecule, whose name gives the bond that breaks after a dash, or as atoms 1 and 2 of its SMILES, and one step's rate isn't a film's etch rate. The functionals' values are def2-TZVPD single points by PySCF 2.15.1, in SMD water unless another continuum is named, on B3LYP-D4's structures, which a learned potential proposed, and with B3LYP-D4's vibrations. Any CCSD(T) is Psi4 1.11's DLPNO, with MP2's correction to the basis limit and ωB97M-V's solvation. The separate reactants are the cluster alone, and the etchant with its waters, each at 1 mol/L but for water, which is pure.", "Against eight measured equilibria, ωB97M-V's net reactions are 28 kJ/mol (109%) too favourable for the four in which HF replaces a borate's OH, and 6 (47%) off on average for the rest.", {"for": ["HF"], "about": "Against the NBS tables (Wagman et al., J. Phys. Chem. Ref. Data 11, Suppl. 2, 1982), ωB97M-V in SMD hydrates a lone HF 14 kJ/mol (43%) too weakly, and a water 4 kJ/mol (16%) too strongly, which by itself makes the side with HF too high."}], "members": [{"member": "water", "ωB97M-V": 5.7, "PBE0-D3(BJ)": 6.3, "r²SCAN-D4": 4.5, "LC-ωPBE-D3(BJ)": 8.5, "CCSD(T)": 6.8, "ωB97M-V in C-PCM": 5.8}, {"member": "HF", "ωB97M-V": -28.4, "PBE0-D3(BJ)": -26.6, "r²SCAN-D4": -31.7, "LC-ωPBE-D3(BJ)": -24.6, "CCSD(T)": -28.3, "ωB97M-V in C-PCM": -26.0}, {"member": "H₃PO₄", "ωB97M-V": 13.1, "PBE0-D3(BJ)": 13.3, "r²SCAN-D4": 12.9, "LC-ωPBE-D3(BJ)": 14.1, "CCSD(T)": 12.6, "ωB97M-V in C-PCM": 11.4}], "agreement": {"margin": 4.0, "all methods": {"on_each_member's_sign": {"agree": 3, "disagree": 0}, "on_each_pair's_order": {"agree": 3, "disagree": 0}}, "PBE0-D3(BJ) against ωB97M-V": {"on_each_member's_sign": {"agree": 3, "disagree": 0}, "on_each_pair's_order": {"agree": 3, "disagree": 0}, "mean_difference": 0.867, "mean_absolute_difference_as_percent_of_the_mean_size": 5.5, "mean_absolute_difference_in_changes_between_members_as_percent_of_their_mean_size": 3.9}, "r²SCAN-D4 against ωB97M-V": {"on_each_member's_sign": {"agree": 3, "disagree": 0}, "on_each_pair's_order": {"agree": 3, "disagree": 0}, "mean_difference": -1.57, "mean_absolute_difference_as_percent_of_the_mean_size": 10.0, "mean_absolute_difference_in_changes_between_members_as_percent_of_their_mean_size": 7.5}, "LC-ωPBE-D3(BJ) against ωB97M-V": {"on_each_member's_sign": {"agree": 3, "disagree": 0}, "on_each_pair's_order": {"agree": 3, "disagree": 0}, "mean_difference": 2.53, "mean_absolute_difference_as_percent_of_the_mean_size": 16.1, "mean_absolute_difference_in_changes_between_members_as_percent_of_their_mean_size": 6.7}, "CCSD(T) against ωB97M-V": {"on_each_member's_sign": {"agree": 3, "disagree": 0}, "on_each_pair's_order": {"agree": 3, "disagree": 0}, "mean_difference": 0.233, "mean_absolute_difference_as_percent_of_the_mean_size": 3.6, "mean_absolute_difference_in_changes_between_members_as_percent_of_their_mean_size": 3.9}, "ωB97M-V in C-PCM against ωB97M-V": {"on_each_member's_sign": {"agree": 3, "disagree": 0}, "on_each_pair's_order": {"agree": 3, "disagree": 0}, "mean_difference": 0.267, "mean_absolute_difference_as_percent_of_the_mean_size": 8.9, "mean_absolute_difference_in_changes_between_members_as_percent_of_their_mean_size": 9.9}}}]}